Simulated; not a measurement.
{"formula": "CaAl2Si2O7(OH)2·H2O", "space_group": "Cmcm", "property": "the elastic constants, and the bulk, shear and Young's moduli", "method": {"name": "small strains, starting from the crystal as relaxed in rVV10", "program": "VASP 6.6.1", "run_in": "rVV10", "as_run": ["VASP strained the relaxed crystal, in rVV10."], "in_general": "The cell is strained slightly along each independent direction, its atoms are relaxed, and the elastic constants are read from the stresses, in the ground state's own method and magnetic order. The moduli are Hill's means for a dense polycrystal at 0 K. They say how a perfect crystal gives at first, and nothing of when it yields or breaks. Our DFT code, VASP or ABINIT gives the forces and stresses, and our own scripts fit the constants to them. Outside our DFT code they also relax the atoms, and they correct VASP's stress for its cutoff."}, "notes": ["VASP strained the relaxed crystal, in rVV10."], "caution": "Some of these results are doubtful; see the notes after them.", "structure": {"cell": {"a": 5.884, "b": 8.899, "c": 13.263}, "sites": [["Ca", "4c", 0, 0.1639, 0.25], ["Al", "8d", 0.25, 0.25, 0], ["H", "8f", 0, 0.0344, 0.5647], ["H", "8f", 0, 0.1649, 0.6881], ["Si", "8f", 0, 0.4832, 0.6332], ["O", "4c", 0, 0.4463, 0.25], ["O", "4c", 0, 0.8959, 0.25], ["O", "8f", 0, 0.1426, 0.5525], ["O", "8f", 0, 0.3598, 0.0648], ["O", "16h", 0.23, 0.3824, 0.6162]], "relaxed_in": "rVV10", "starting_structure": "a measured one from the Crystallography Open Database"}, "values": {"bulk_modulus_in_GPa": null, "shear_modulus_in_GPa": null, "Young's_modulus_in_GPa": null}, "notes_on_the_results": {"notes": ["Stiffness: a strain of about 1% moves atoms by up to 0.26 Å, too far for the stresses to be taken as linear in it, so there are no reliable elastic constants. The crystal is very soft along that motion, or unstable. Atoms of the site O2 move furthest, one of them roughly along a, under the strain ε₃ = −1%, ε₆ = +1.5% (x along a and y in the plane of a and b).", "A linear fit to the stresses all the same gives, in GPa, C₁₁ = 224, C₁₂ = 58.9, C₁₃ = 62.5, C₂₂ = 219, C₂₃ = 74.9, C₃₃ = 275, C₄₄ = 56.3, C₅₅ = 59.0, C₆₆ = −31.7 (atoms relaxed under strains of about 1%, x along a and y in the plane of a and b). By those the crystal would be mechanically unstable. These numbers may be far off, and don't count as results."]}, "run_times": {"this_calculation": ["The learned potential PET-OMat, finite-difference Hessian to precondition DFT's relaxation, 6 runs (38 atoms): 13 to 16 s each on 4 vCPUs (Intel Xeon), summing to 87 s.", "VASP, rVV10 relaxation in a fixed cell for the elastic constants, 6 runs (38 atoms, 64 k-points): from 6.7 min (4 steps) to 54 min (17 steps) on 32 vCPUs, summing to 2.2 h.", "Together these used 71 vCPU-hours."]}}